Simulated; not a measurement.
{"series": "The residual resistivity of amorphous Ru–Ta–N with Ru:Ta about 4:1", "what_changes": "the share of N", "about": "These values are gathered from the members' own records, and the series may have further members that aren't given here. A pair of members is compared in the methods that have both. The methods disagree on it if two put it in opposite orders, each by more than any stated margin, and it's otherwise too close to tell if one is within that margin. Signs are counted likewise. A percentage is null where the mean size is within the margin. Agreement between methods doesn't show that they're right.", "quantities": [{"quantity": "the residual resistivity, in µΩ·cm", "methods_and_checks": ["The Kubo–Greenwood formula on plane-wave DFT in VASP, with our own extrapolation from an added scattering rate η to none, in three glasses of about 140 atoms that a learned potential quenched, with their atoms at rest after relaxations by a learned potential and then PBEsol. The cells' scatter leaves a value unsure by several per cent or more, in all the methods alike, so close members' order is unsure. We haven't tested the size of the glass's cell, or the speed of its quench. This method missed its lab check on glasses. r²SCAN (or PBEsol, for one with moments) was off by a factor of 1.5 on average, where our limit for passing is 1.35, against the measured resistivities of 14 amorphous alloys of transition metals with Si, Al or N. It was too low for 12 of them, and sevenfold too low for the richest in Si. It also put two of Ti with Si in the wrong order, among three pairs that differ only in composition. All were of two elements, only one had N, and none had Cu, Ru, Rh, Ir, B, C, O or two transition metals."], "members": [{"member": "10.0 at.% N", "r²SCAN": 126.0, "PBEsol": 121.0, "LDA": 119.0}, {"member": "25.0 at.% N", "note": "Its elements have begun to part, on the scale of the whole cell, so the value may depend on the cell's size.", "r²SCAN": 155.0, "PBEsol": 148.0, "LDA": 147.0}, {"member": "40.0 at.% N", "note": "Up to 2 of a cell's light atoms ended within 1.6 Å of another, and so are bonded to each other.", "r²SCAN": 209.0, "PBEsol": 196.0, "LDA": 195.0}], "agreement": {"margin": 10.0, "all methods": {"on_each_member's_sign": {"agree": 3, "disagree": 0}, "on_each_pair's_order": {"agree": 3, "disagree": 0}}, "PBEsol against r²SCAN": {"on_each_member's_sign": {"agree": 3, "disagree": 0}, "on_each_pair's_order": {"agree": 3, "disagree": 0}, "mean_difference": -8.33, "mean_absolute_difference_as_percent_of_the_mean_size": 5.1, "mean_absolute_difference_in_changes_between_members_as_percent_of_their_mean_size": 9.6}, "LDA against r²SCAN": {"on_each_member's_sign": {"agree": 3, "disagree": 0}, "on_each_pair's_order": {"agree": 3, "disagree": 0}, "mean_difference": -9.67, "mean_absolute_difference_as_percent_of_the_mean_size": 5.9, "mean_absolute_difference_in_changes_between_members_as_percent_of_their_mean_size": 8.4}}}]}